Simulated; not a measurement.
{"formula": "Fe5Sn", "space_group": "C2/m", "property": "Bader charges", "method": {"name": "r²SCAN, with Bader's analysis of the density", "program": "our DFT code", "known_error": "In our tests on over 100 crystals, our DFT code's and VASP's mean charges of an element differed by 0.01 e in the median, and by about 0.3 e at most, in perchlorates, where our DFT code's match a calculation with all the electrons."}, "notes": ["Sites are numbered by element in the order of the structure's list, and are given only where an element's atoms differ by 0.05 e or more.", "A Bader charge is not an oxidation state: in a salt it's usually smaller, and in an alloy it also counts how the atoms share the space.", "Our own script averages the atoms' charges, and gives any maximum of the density on a bond between two like atoms of a non-metal or metalloid to those atoms.", "Electrons between the atoms, as in an electride, count as an atom's unless the density has a maximum there.", "The values leave out spin–orbit coupling.", "The remaining notes are on the crystal's structure and ground state.", "r²SCAN puts the magnetic metals Cr, Fe and Co too low in energy beside many of their compounds, so one that has been made can seem unstable, most of all where that element is among its competing phases. r²SCAN puts grey tin, the reference for Sn, about 0.1 eV per atom too far below white tin, the metal (against the real difference in Mehl et al., arXiv:2010.07168). So a metal's formation energy can be about 0.1 eV too high for each Sn atom, as our fit to measured intermetallics also finds, with a wide scatter. That changes its energy above the hull only where elemental Sn is a competing phase.", "r²SCAN can give a metal moments that are too large, or that the real one lacks, and can choose the wrong order."], "structure": {"cell": {"a": 8.914, "b": 4.179, "c": 5.203, "beta": 125.72}, "sites": [["Fe", "2a", 0, 0, 0], ["Fe", "4i", 0.3225, 0, 0.1401], ["Fe", "4i", 0.3449, 0, 0.6675], ["Sn", "2c", 0, 0, 0.5]], "relaxed_in": "r²SCAN", "starting_structure": "a calculated one from the Alexandria database"}, "values": {"mean_charges_e": {"Fe": 0.01, "Sn": -0.06}, "charges_of_unlike_sites_e": {"Fe1": 0.03, "Fe2": -0.03, "Fe3": 0.05}, "mean_basin_volumes_Å3": {"Fe": 12.3, "Sn": 17.1}}, "ground_state": {"method": "r²SCAN", "program": "our DFT code", "energy_above_hull_meV_per_atom": 35, "magnetic_order": "ferromagnetic"}, "run_times": {"this_property": ["Our DFT code, r²SCAN single point with Bader charges (6 atoms, 1,152 k-points, spin-polarised): 52 s on 16 vCPUs (AMD EPYC)."]}}